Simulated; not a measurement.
{"formula": "LiTaO3", "space_group": "R3c", "property": "elastic stiffness", "method": {"name": "r²SCAN, from the stresses under strains of about 1% with the atoms relaxed, at 0 K", "program": "dft", "known_error": "In our tests of r²SCAN on semiconductors and insulators without moments, the bulk modulus was typically 6% from the measured one (167 crystals), and the shear modulus 4%, mostly too high (57)."}, "notes": ["The constants are the independent ones, in Voigt's notation, with x along a and y in the plane of a and b.", "The first three moduli are a polycrystal's, as Hill's means of Reuss's and Voigt's bounds, and they give the sound speeds and the Debye temperature. The hydrostatic bulk modulus is a single crystal's, in the limit of zero pressure. The minimum conductivity is Cahill's estimate of what vibrations alone would carry in the same solid fully disordered, at high temperature, and isn't the crystal's.", "An elastically stable crystal can still have unstable vibrations.", "The values leave out spin–orbit coupling.", "The remaining notes are on the crystal's structure and ground state.", "In a wide-gap oxide of Ti, V, Nb, Ta, Mo or W, the gap in r²SCAN is typically 0 to 15% below the measured edge of absorption, by our tests.", "With spin–orbit coupling a gap in r²SCAN is usually too narrow, so it needn't be nearer the real one than the gap without."], "caution": "The crystal's structure or ground state is in some doubt; see the notes after the results.", "structure": {"cell": {"a": 5.137, "c": 13.801}, "sites": [["Li", "6a", 0, 0, 0], ["Ta", "6a", 0, 0, 0.2169], ["O", "18b", 0.0472, 0.3437, 0.2857]], "relaxed_in": "r²SCAN", "starting_structure": "a measured one from the Crystallography Open Database"}, "values": {"bulk_modulus_GPa": 133, "shear_modulus_GPa": 92.7, "young_modulus_GPa": 226, "poisson_ratio": 0.22, "elastically_stable": true, "elastic_constants_GPa": {"C11": 241, "C12": 53.4, "C13": 84.5, "C33": 284, "C44": 95.3, "C14": -7.5}, "density_g_per_cm3": 7.45, "hydrostatic_bulk_modulus_GPa": 132, "bulk_modulus_bounds_GPa": [132, 135], "shear_modulus_bounds_GPa": [92.3, 93.2], "universal_anisotropy_index": 0.07, "bulk_over_shear_modulus": 1.44, "young_moduli_along_x_y_z_GPa": [212, 212, 236], "linear_compressibilities_along_x_y_z_per_TPa": [2.88, 2.88, 1.81], "longitudinal_sound_speed_km_per_s": 5.87, "transverse_sound_speed_km_per_s": 3.53, "mean_sound_speed_km_per_s": 3.9, "debye_temperature_K": 530, "minimum_lattice_thermal_conductivity_W_per_m_K": 1.5}, "measured": ["The measured elastic constants are C₁₁ = 233.3 GPa, C₁₂ = 46.5 GPa, C₁₃ = 83.6 GPa, C₃₃ = 276.1 GPa and C₄₄ = 95.2 GPa, at constant electric field, at about 296 K, from ultrasonic velocities, on a single crystal (Kushibiki et al., Journal of Applied Physics, 2002).", "Crystals usually soften as they warm, so a modulus that is measured at room temperature tends to lie below the true one at 0 K.", "Measured: C11 233 GPa (trigonal, single crystal).", "Measured: C11 233 GPa (single crystal, 298 K, constant field).", "Measured: C11 228 GPa (single crystal, 298 K, constant electric field).", "Measured: C12 47 GPa (single crystal, 298 K, constant field).", "Measured: C12 47 GPa (single crystal, 298 K).", "Measured: C12 47 GPa (trigonal, single crystal, constant electric field).", "Measured: C13 80 GPa (trigonal, single crystal, 293 K, ultrasonic).", "Measured: C13 83.58 GPa (296 K, ultrasonic velocities).", "Measured: C13 80 GPa (trigonal, single crystal, constant electric field).", "Measured: C33 279.8 GPa (single crystal, constant electric field).", "Measured: C33 276 GPa (298 K).", "Measured: C33 275 GPa (single crystal, 298 K).", "Measured: C44 96 GPa (single crystal, 298 K, constant electric field).", "Measured: C44 96.8 GPa (single crystal, 298 K, constant field).", "Measured: Debye temperature 452 K (single crystal, diffraction).", "Measured: Debye temperature 504 K (single crystal, from elastic constants, tantalum-rich crystal, from measured elastic constants).", "Measured: Debye temperature 452 K (diffraction, tantalum-rich crystal, X-ray Debye-Waller factor).", "Measured: Poisson's ratio 0.207 (trigonal, 298 K, Hill average of measured adiabatic single-crystal elastic constants).", "Measured: Poisson's ratio 0.207 (trigonal, 298 K, Hill average of single-crystal elastic constants).", "Measured: Young's modulus 200 GPa (approximate value).", "Measured: bulk modulus 125.9 GPa (single crystal, 298 K, constant E, Reuss value from measured single-crystal elastic constants).", "Measured: bulk modulus 126.36 GPa (trigonal, 298 K, Hill average of measured adiabatic single-crystal elastic constants).", "Measured: density 7.45 g/cm³ (3m, single crystal).", "Measured: density 7450 kg/m³ (single crystal, trigonal 3m).", "Measured: longitudinal speed of sound 6.19 km/s.", "Measured: longitudinal speed of sound 6.2 km/s (single crystal).", "Measured: shear modulus 92.02 GPa (trigonal, 298 K, Hill average of measured adiabatic single-crystal elastic constants).", "Measured: shear modulus 92.02 GPa (trigonal, 298 K, Hill average of single-crystal elastic constants).", "Measured: transverse speed of sound 3.6 km/s.", "Measured: transverse speed of sound 3.514 km/s (trigonal, 298 K, Hill average of measured adiabatic single-crystal elastic constants).", "Measured: transverse speed of sound 3.514 km/s (trigonal, 298 K, Hill average of single-crystal elastic constants)."], "ground_state": {"method": "r²SCAN", "program": "dft", "energy_above_hull_meV_per_atom": 0, "magnetic_order": "none"}, "notes_on_the_results": {"notes": ["The remaining notes are on the crystal's structure and ground state.", "Learned potentials relaxed some other structures of this formula and put them higher, and DFT didn't calculate them, so one may still be lower."]}, "run_times": {"this_property": ["r²SCAN relaxation in a fixed cell for the elastic constants, 4 runs (10 atoms, 6×6×6 k-mesh, 8 steps): 32 to 66 s each on 16 vCPUs, summing to 3.0 min.", "r²SCAN relaxation in a fixed cell for the elastic constants (10 atoms, 6×6×6 k-mesh, 4 steps): 27 s on 4 vCPUs (AMD EPYC).", "Together these used 50 vCPU-minutes."]}}